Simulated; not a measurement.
{"formula": "SrYRh2", "space_group": "P4/mmm", "property": "orbital make-up of the electronic states", "method": {"name": "r²SCAN, with Löwdin's projections of the states", "program": "our DFT code", "known_error": "In our tests on 61 crystals, our DFT code and VASP agreed within 0.05 eV on a centre and 1 point on a share nine times in ten, but another choice of orbitals often changes a share by 10 to 60% of itself, and typically moves a centre by 0.1 eV, or by 0.3 for an early metal's d and 0.7 for a metal's p."}, "notes": ["Our DFT code projects the states on free atoms' orbitals, made orthogonal by Löwdin's method, and our own script averages over energy, so counts and shares are approximate.", "A shell's centre is the mean energy of the middle 80% of its filled states, over all its element's atoms, and its marks are the means around their 10% and 90% points. Its count includes its share of the bonds, so a formally empty shell has one too.", "Energies are from the Fermi level, and states are counted down to −12 eV, or −17 for Y 4d. A shell may have gaps between its marks, so its centre is a mean and needn't be a level. Weight in a distant band can pull a mark far out, and the centre too.", "Densities of states are of both spins, and are converged to about 5%, except beside narrow peaks and in dips. Those at the Fermi level are averaged over about 0.1 eV, so beside a steep edge they take in its tail.", "The rest of the states lies in shells that aren't named, such as most elements' outer s, or in no orbital, as between the atoms. Most metals' empty p shells aren't projected on, so their neighbours' counts and shares take in part of that weight.", "The empty d shell of Sr is projected on for the shares, and not for the counts.", "The d shells of Sr and Y are wide enough to take in part of the neighbours' states, so their weight in the filled states and at the Fermi level can be too high."], "values": {"filled_shells": {"Y 4d": {"electrons_per_atom": 2.0, "centre_eV": -2.25, "lower_mark_eV": -3.1, "upper_mark_eV": -0.7}, "Rh 4d": {"electrons_per_atom": 8.7, "centre_eV": -1.82, "lower_mark_eV": -2.8, "upper_mark_eV": -0.9}}, "states_at_the_fermi_level_per_eV_per_atom": 0.41, "mean_states_per_eV_per_atom_in_ranges_from_the_fermi_level": {"−1.5 to 0 eV": 1.29, "−0.3 to 0 eV": 0.44, "0 to 0.3 eV": 0.5, "0 to 1.5 eV": 0.46}, "shares_at_the_fermi_level_percent": {"Rh 4d": 37, "Y 4d": 19, "Sr 4d": 19, "the rest": 25}, "states_at_the_fermi_level_per_eV_per_atom_of_its_element": {"Sr 4d": 0.31, "Y 4d": 0.31, "Rh 4d": 0.31}}, "structure": {"cell": {"a": 3.459, "c": 7.202}, "sites": [["Sr", "1a", 0, 0, 0], ["Y", "1b", 0, 0, 0.5], ["Rh", "2h", 0.5, 0.5, 0.2833]], "relaxed_in": "r²SCAN", "starting_structure": "a calculated one from the Alexandria database"}, "ground_state": {"method": "r²SCAN", "program": "our DFT code", "energy_above_hull_meV_per_atom": 100, "magnetic_order": "none"}, "notes_on_the_results": {"notes": ["Within 1.5 eV of the Fermi level the density of states, per eV and atom and averaged over about 0.1 eV, is highest (2.63) at −1.30 eV. Within 1.5 eV of the Fermi level it is lowest (0.32) at +0.65 eV."]}, "run_times": {"this_property": ["Our DFT code, r²SCAN single point with density of states, 2 runs (4 atoms, 500 k-points, 3,249-point k-mesh for the density of states): 27 s each on 4 vCPUs (Intel Xeon).", "Of these, the runs added for the analysis of the shells (methods run: r²SCAN) used 1.8 vCPU-minutes.", "Of these, the runs added for the analysis of the Fermi level (methods run: r²SCAN) used 1.8 vCPU-minutes.", "A calculation may also rest on runs that weren't added for it."]}}